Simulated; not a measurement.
{"formula": "SrIrGe", "space_group": "P-6m2", "property": "plasma frequency and Fermi velocity", "method": {"name": "r²SCAN", "program": "The DFT code and BoltzTraP2 26.3.1", "known_error": "In our tests on 28 metals, its plasma frequencies missed the measured ones by 13% in the median and were mostly too high, most of all in the magnets Fe and FeSn, at 1.7 and 2.6 times the measured."}, "notes": ["BoltzTraP2 interpolated the bands from 572 irreducible k-points. The sums over the Fermi surface are at 300 K, without spin–orbit coupling. The plasma frequency is Drude's, unscreened. All electrons are taken to have one mean free path λ, which isn't calculated. Correlations that make electrons heavier are left out."], "caution": "The crystal's structure or ground state is in some doubt; see the notes after the results.", "values": {"plasma_frequency_eV": 4.98, "rms_fermi_velocity_1e5_m_per_s": 5.67, "resistivity_times_mean_free_path_1e-16_ohm_m2": 12.7, "lowest_plasma_frequency_eV": 2.25, "highest_plasma_frequency_eV": 5.89, "resistivity_times_mean_free_path_along_best_axis_1e-16_ohm_m2": 9.5, "resistivity_times_mean_free_path_along_worst_axis_1e-16_ohm_m2": 39.1}, "structure": {"cell": {"a": 4.174, "c": 4.718}, "sites": [["Sr", "1a", 0, 0, 0], ["Ir", "1d", "1/3", "2/3", 0.5], ["Ge", "1f", "2/3", "1/3", 0.5]], "relaxed_in": "r²SCAN", "starting_structure": "a calculated one from the Alexandria database"}, "ground_state": {"method": "r²SCAN", "program": "dft", "energy_above_hull_meV_per_atom": 62, "magnetic_order": "none"}, "notes_on_the_results": {"notes": ["The plasma frequency is 5.89 eV in the ab plane and 2.25 along c, with a root mean square of 4.98. On their own k-mesh, these sums have 0.70 states per eV and atom at the Fermi level.", "The resistivity times λ is 9.50 × 10⁻¹⁶ Ω m² in the ab plane and 39.1 along c, with a harmonic mean of 12.7.", "The remaining notes are on the crystal's structure and ground state.", "Another structure of this formula, one from Alexandria in space group P4/nmm, lies 50 meV per atom below the crystal."]}, "run_times": {"this_property": ["r²SCAN single point with band energies, 5 runs (3 atoms, 900 k-points): from 16 s (bands at 96 k-points) to 25 s (bands at 320 k-points) on 4 vCPUs (Intel Xeon), summing to 1.7 min.", "BoltzTraP2, band interpolation and Boltzmann transport, 3 runs (3 atoms, 3 bands): from 8 s (96 irreducible k-points) to 16 s (572 irreducible k-points) on 4 vCPUs (AMD EPYC), summing to 34 s.", "Together these used 9.2 vCPU-minutes."]}}